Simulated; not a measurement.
{"material": "amorphous Hf₆₁La₂₁Lu₁₈ oxide", "family": "amorphous high-κ oxides", "design": {"base": "Hf", "second": "Lu", "second_percent": 18, "third": "La", "third_percent": 21, "fourth": null, "fourth_percent": 0, "nitrogen": 0}, "nominal_atomic_percent": {"Hf": 21.75, "La": 7.49, "Lu": 6.42, "O": 64.35}, "method": "One cell of this glass, which learned potentials quenched from the melt and DFT then relaxed. One cell's values scatter about the glass's. Springs kept the hot anions from pairing. So fast a quench leaves more disorder than a real glass has, and the composition may really crystallise or unmix. VASP then calculated the cells in r²SCAN+rVV10 at one k-point, without spin. A cell counts as relaxed if no force is over 0.15 eV/Å. A learned potential proposes how the ions follow a strain or a field, and directions in which it slides are pinned. That can leave one cell's modulus a fifth too high. The moduli are Voigt's averages, an upper bound. Neighbours are counted within 1.32 times the cation's usual distance to its three nearest anions, and their means are over the cations. The mean bond length averages each kind of bond's median. The formation energy is from the elements' crystals and molecules, whose runs had their own cutoff and k-meshes, with no correction. The electrons' responses are plain r²SCAN's. The spectrum is of independent electrons on a finer mesh, with the empty bands raised by HSE06's shift. Tauc's line is fitted where α is 30,000 to 200,000 per cm, and no gap is given where it ends well below the cells' lowest transitions. The index is at 633 nm, from ε∞ in a finite field, with that spectrum's dispersion.", "check_against_measurements": {"summary": "Against measurements on dense films and bulk glasses of oxides and oxynitrides, this method's mean error, and its root-mean-square error in a change, were: density 1% low and 5% (45 cases); Young's modulus 18% low and 21% (29 cases); index 1% high and 3% (34 cases); dielectric constant κ 3% low and 37% (76 cases); Tauc gap 13% low and 23% (31 cases, and 1 with no value). Over amorphous materials of all sorts, they were 1% high and 2% for 50 bond lengths, and 1% high and 13% for 53 coordination numbers. No formation energy or thermal conductivity was compared.", "properties": {"density": {"bar": "met", "least_change_taken_as_resolved": "12%"}, "Young's modulus": {"bar": "missed, with an error in a change of 21% (23% among films), against a bar of 11% and 64% for predicting no change", "least_change_taken_as_resolved": "26%"}, "refractive index": {"bar": "missed, with an error in a change of 4.1% among films, against a bar of 3.5% and 19% for predicting no change", "least_change_taken_as_resolved": "7%"}, "dielectric constant κ": {"bar": "missed, with an error in a change of 37% (45% among films), against a bar of 15% and 90% for predicting no change", "least_change_taken_as_resolved": "57%"}, "Tauc gap": {"bar": "missed, with an error in a change of 23%, against a bar of 9% and 39% for predicting no change", "least_change_taken_as_resolved": "26%"}, "mean bond length": {"bar": "missed, with an error in a change of 2.7% among films, against a bar of 2% and 22% for predicting no change", "least_change_taken_as_resolved": "4%"}, "mean coordination number": {"bar": "missed, with an error in a change of 13% (15% among films), against a bar of 10% and 69% for predicting no change", "least_change_taken_as_resolved": "17%"}}}, "atoms_in_the_cell": {"Hf": 22, "La": 8, "Lu": 6, "O": 65}, "density_g_per_cm3": 8.613, "youngs_modulus_gpa": 124.529, "mean_coordination": 6.5, "mean_bond_length_angstrom": 2.232, "formation_energy_ev_per_atom": -3.75, "bulk_modulus_gpa": 106.9, "shear_modulus_gpa": 47.681, "failures": [], "structure_from_the_learned_potential": {"cubic_cell_side_angstrom": 11.156, "positions_angstrom": {"Hf": [[5.206, 1.583, 9.784], [9.634, 7.973, 10.712], [7.688, 8.579, 2.686], [5.646, 8.679, 0.075], [2.224, 4.032, 3.498], [5.898, 1.399, 2.415], [10.084, 4.91, 9.64], [4.8, 8.864, 6.493], [6.868, 10.869, 5.44], [10.402, 4.461, 5.429], [5.975, 5.561, 2.327], [7.54, 3.21, 0.467], [3.194, 10.88, 0.54], [6.692, 3.307, 4.745], [7.758, 11.002, 10.94], [11.125, 2.534, 1.472], [10.54, 7.048, 7.491], [2.846, 11.035, 8.323], [1.124, 2.506, 9.614], [0.929, 1.523, 6.358], [10.402, 9.413, 5.259], [4.561, 5.767, 5.911]], "La": [[6.125, 5.544, 9.005], [2.415, 7.848, 9.919], [4.187, 2.263, 6.29], [10.087, 5.729, 2.34], [2.614, 10.953, 3.964], [8.606, 2.123, 7.959], [3.723, 3.958, 0.339], [7.831, 6.536, 5.393]], "Lu": [[10.888, 9.804, 1.97], [11.049, 10.581, 9.896], [1.498, 7.139, 4.793], [9.538, 1.079, 4.214], [2.056, 4.843, 7.788], [8.323, 9.433, 8.062]], "O": [[5.843, 4.171, 6.5], [6.849, 1.74, 6.262], [6.306, 4.904, 0.404], [1.744, 10.682, 1.803], [3.68, 8.95, 0.48], [1.434, 5.803, 3.16], [10.354, 8.817, 8.818], [0.155, 0.047, 5.139], [9.419, 5.28, 7.052], [9.268, 3.514, 1.424], [3.092, 4.542, 5.357], [8.503, 4.069, 4.758], [1.994, 2.964, 1.773], [2.502, 0.144, 6.381], [4.601, 0.789, 8.048], [9.114, 8.21, 6.459], [8.297, 3.981, 9.776], [0.352, 1.251, 11.025], [7.566, 8.921, 10.147], [3.097, 1.319, 10.212], [6.444, 9.88, 7.197], [4.813, 10.484, 5.219], [6.93, 9.902, 1.41], [2.184, 2.699, 7.543], [7.638, 1.279, 1.221], [0.367, 8.592, 0.03], [4.285, 0.204, 2.21], [10.281, 2.394, 5.927], [7.803, 6.469, 3.017], [7.369, 1.02, 3.871], [9.553, 10.267, 0.26], [2.075, 10.109, 9.957], [0.76, 5.589, 6.266], [0.031, 3.667, 3.533], [2.296, 4.14, 9.784], [5.936, 7.154, 6.778], [5.951, 7.545, 1.718], [3.858, 5.826, 7.813], [5.073, 3.507, 9.347], [3.627, 7.564, 5.329], [8.949, 0.073, 9.054], [6.965, 8.931, 4.538], [9.027, 6.726, 9.084], [5.305, 2.265, 0.641], [10.809, 3.282, 8.449], [5.901, 5.322, 4.37], [2.066, 2.148, 4.746], [4.989, 2.252, 4.069], [9.358, 8.055, 1.631], [8.852, 10.834, 6.072], [10.574, 0.891, 2.447], [4.951, 7.191, 10.089], [6.713, 3.492, 2.565], [10.155, 6.37, 4.597], [9.301, 9.833, 3.57], [5.442, 10.76, 10.614], [7.216, 1.674, 9.935], [0.572, 8.319, 6.412], [0.709, 8.899, 3.81], [10.127, 6.102, 0.103], [0.625, 6.201, 8.885], [4.012, 4.91, 2.432], [0.816, 0.686, 8.324], [0.063, 3.747, 10.928], [3.523, 9.142, 7.992]]}}, "structure_relaxed_by_dft": {"cubic_cell_side_angstrom": 11.118, "positions_angstrom": {"Hf": [[5.186, 1.566, 9.756], [9.563, 7.935, 10.677], [7.64, 8.54, 2.696], [5.606, 8.635, 0.103], [2.273, 4.008, 3.467], [5.869, 1.409, 2.406], [10.027, 4.881, 9.56], [4.795, 8.85, 6.445], [6.852, 10.842, 5.422], [10.388, 4.441, 5.39], [5.98, 5.534, 2.324], [7.51, 3.192, 0.447], [3.171, 10.834, 0.521], [6.675, 3.298, 4.719], [7.723, 10.952, 10.927], [11.098, 2.537, 1.464], [10.502, 7.039, 7.46], [2.841, 10.968, 8.288], [1.139, 2.494, 9.597], [0.939, 1.521, 6.341], [10.36, 9.396, 5.238], [4.555, 5.768, 5.9]], "La": [[6.17, 5.514, 8.938], [2.438, 7.767, 9.905], [4.206, 2.272, 6.315], [10.055, 5.716, 2.321], [2.628, 10.962, 3.936], [8.584, 2.069, 7.908], [3.753, 4.01, 0.295], [7.812, 6.484, 5.394]], "Lu": [[10.858, 9.757, 1.965], [11.01, 10.527, 9.853], [1.498, 7.117, 4.764], [9.509, 1.122, 4.172], [2.046, 4.825, 7.75], [8.265, 9.372, 8.044]], "O": [[5.88, 4.204, 6.503], [6.797, 1.752, 6.255], [6.305, 4.898, 0.388], [1.74, 10.627, 1.798], [3.654, 8.895, 0.522], [1.443, 5.771, 3.121], [10.313, 8.76, 8.785], [0.153, 0.062, 5.129], [9.401, 5.248, 7.04], [9.231, 3.493, 1.42], [3.078, 4.546, 5.363], [8.495, 4.05, 4.724], [2.015, 2.965, 1.732], [2.518, 0.158, 6.349], [4.596, 0.751, 8.026], [9.077, 8.185, 6.417], [8.243, 3.942, 9.695], [0.368, 1.235, 10.994], [7.516, 8.879, 10.139], [3.079, 1.322, 10.169], [6.403, 9.886, 7.185], [4.806, 10.478, 5.175], [6.871, 9.879, 1.434], [2.191, 2.68, 7.548], [7.617, 1.268, 1.24], [0.354, 8.527, 0.04], [4.26, 0.226, 2.184], [10.258, 2.401, 5.907], [7.784, 6.433, 3.023], [7.331, 1.065, 3.879], [9.51, 10.215, 0.263], [2.074, 10.054, 9.932], [0.747, 5.59, 6.243], [0.034, 3.643, 3.508], [2.276, 4.164, 9.773], [5.933, 7.15, 6.772], [5.934, 7.515, 1.743], [3.851, 5.817, 7.796], [5.071, 3.476, 9.267], [3.631, 7.549, 5.288], [8.918, 0.054, 9.03], [6.917, 8.889, 4.551], [8.914, 6.719, 9.014], [5.302, 2.282, 0.631], [10.784, 3.254, 8.407], [5.872, 5.298, 4.356], [2.063, 2.166, 4.73], [4.945, 2.275, 4.056], [9.304, 8.021, 1.634], [8.816, 10.827, 6.091], [10.572, 0.876, 2.423], [4.92, 7.12, 10.095], [6.695, 3.484, 2.552], [10.135, 6.365, 4.58], [9.234, 9.821, 3.567], [5.375, 10.709, 10.591], [7.193, 1.642, 9.916], [0.574, 8.311, 6.396], [0.691, 8.872, 3.798], [9.977, 6.054, 0.077], [0.596, 6.175, 8.87], [4.014, 4.887, 2.438], [0.817, 0.67, 8.284], [0.043, 3.738, 10.878], [3.516, 9.089, 7.949]]}}, "run_times": ["melt and quench on the learned potential PET-MAD-S 1.6 (with VASP's single points, to correct its pressure), 6 runs (101 atoms): 7,529 to 10,247 s each on 4 vCPUs (AMD EPYC).", "r²SCAN+rVV10 relaxation in VASP, 6 runs (101 atoms): 1,767 to 10,335 s each on 16 vCPUs (AMD EPYC, Intel Xeon).", "r²SCAN response to a field in VASP, 4 runs (101 atoms): 3,349 to 4,864 s each on 16 vCPUs (AMD EPYC).", "r²SCAN+rVV10 force constants in VASP, 4 runs (101 atoms): 1,412 to 4,307 s each on 16 vCPUs (AMD EPYC).", "r²SCAN+rVV10 elastic constants in VASP, 6 runs (101 atoms): 1,940 to 11,593 s each on 16 vCPUs (AMD EPYC).", "HSE06 levels in VASP, 4 runs (101 atoms): 502 to 1,050 s each on 16 vCPUs (AMD EPYC).", "r²SCAN optical spectrum in VASP, 4 runs (101 atoms): 951 to 1,611 s each on 16 vCPUs (AMD EPYC, Intel Xeon)."]}